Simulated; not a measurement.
{"formula": "Ba3Hf2S7", "space_group": "I4/mmm", "property": "band gap", "method": {"name": "HSE06, without phonons or spin–orbit coupling, but for the values that name the coupling", "program": "dft", "known_error": "In our tests on 150 semiconductors to which it gave 1 to 4 eV, HSE06 missed the measured gap by 0.3 eV on average, and was up to about 1 eV too narrow in ionic ones."}, "notes": ["The change that spin–orbit coupling makes to the gap is from HSE06 made self-consistent with it.", "Coordinates of k are in the reciprocal axes of the conventional cell."], "structure": {"cell": {"a": 4.954, "c": 25.551}, "sites": [["Ba", "2a", 0, 0, 0], ["Ba", "4e", 0, 0, 0.1814], ["Hf", "4e", 0, 0, 0.4002], ["S", "2b", 0, 0, 0.5], ["S", "4e", 0, 0, 0.3024], ["S", "8g", 0, 0.5, 0.0958]], "relaxed_in": "r²SCAN+rVV10", "starting_structure": "a calculated one from the Alexandria database"}, "values": {"band_gap_eV": 1.5, "gap_type": "indirect", "valence_top_at": "zone-boundary point k = (0.5, 0.5, 0)", "conduction_bottom_at": "Γ", "least_direct_gap_eV": 1.82, "least_direct_gap_at": "Γ", "band_gap_with_spin_orbit_eV": 1.49, "least_direct_gap_with_spin_orbit_eV": 1.72}, "ground_state": {"method": "r²SCAN+rVV10", "program": "dft", "energy_above_hull_meV_per_atom": 5, "band_gap_eV": 1.02, "band_gap_with_spin_orbit_eV": 1.0, "magnetic_order": "none"}, "run_times": {"this_property": ["HSE06 single point with band energies, 2 runs (12 atoms): 18 s (25 k-points, bands at 1 k-point) and 34 s (64 k-points, bands at 3 k-points) on 16 vCPUs (AMD EPYC).", "HSE06+SOC single point with band energies (12 atoms, 25 k-points, bands at 1 k-point): 2.0 min on 32 vCPUs (Intel Xeon).", "Together these used 78 vCPU-minutes."]}}